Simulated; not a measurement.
{"formula": "TiNb2Al2", "space_group": "P4/mbm", "property": "plasma frequency and Fermi velocity", "method": {"name": "r²SCAN", "program": "The DFT code and BoltzTraP2 26.3.1", "known_error": "In our tests on 28 metals, its plasma frequencies missed the measured ones by 13% in the median and were mostly too high, most of all in the magnets Fe and FeSn, at 1.7 and 2.6 times the measured."}, "notes": ["BoltzTraP2 interpolated the bands from 130 irreducible k-points. The sums over the Fermi surface are at 300 K, without spin–orbit coupling. The plasma frequency is Drude's, unscreened. All electrons are taken to have one mean free path λ, which isn't calculated. Correlations that make electrons heavier are left out."], "values": {"plasma_frequency_eV": 3.71, "rms_fermi_velocity_1e5_m_per_s": 3.61, "resistivity_times_mean_free_path_1e-16_ohm_m2": 13.5, "lowest_plasma_frequency_eV": 2.45, "highest_plasma_frequency_eV": 5.41, "resistivity_times_mean_free_path_along_best_axis_1e-16_ohm_m2": 6.49, "resistivity_times_mean_free_path_along_worst_axis_1e-16_ohm_m2": 29.2}, "structure": {"cell": {"a": 7.009, "c": 3.461}, "sites": [["Ti", "2a", 0, 0, 0], ["Nb", "4h", 0.1733, 0.6733, 0.5], ["Al", "4g", 0.3737, 0.8737, 0]], "relaxed_in": "r²SCAN", "starting_structure": "a calculated one from the Alexandria database"}, "ground_state": {"method": "r²SCAN", "program": "dft", "energy_above_hull_meV_per_atom": 65, "magnetic_order": "none"}, "notes_on_the_results": {"notes": ["The plasma frequency is 2.45 eV in the ab plane and 5.41 along c, with a root mean square of 3.71. On their own k-mesh, these sums have 0.69 states per eV and atom at the Fermi level.", "The resistivity times λ is 29.2 × 10⁻¹⁶ Ω m² in the ab plane and 6.49 along c, with a harmonic mean of 13.5."]}, "run_times": {"this_property": ["r²SCAN single point with band energies (10 atoms, 252 k-points, bands at 60 k-points): 8 s on 4 vCPUs (AMD EPYC).", "r²SCAN single point with band energies, 2 runs (10 atoms, 252 k-points): 7 s (bands at 130 k-points) and 9 s (bands at 320 k-points) on 16 vCPUs (AMD EPYC).", "BoltzTraP2, band interpolation and Boltzmann transport, 2 runs (10 atoms): 3 s (8 bands, 60 irreducible k-points) and 3 s (9 bands, 130 irreducible k-points) on 4 vCPUs (Intel Xeon).", "Together these used 5.2 vCPU-minutes."]}}